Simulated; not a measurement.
{"series": "Nb on C's site in 3C-SiC, at each charge, as a scatterer of heat", "what_changes": "the charge", "about": "These values are gathered from the members' own records, and the series may have further members that aren't given here. A pair of members is compared in the methods that have both. The methods disagree on it if two put it in opposite orders, each by more than any stated margin, and it's otherwise too close to tell if one is within that margin. Signs are counted likewise. A percentage is null where the mean size is within the margin. Agreement between methods doesn't show that they're right.", "quantities": [{"quantity": "the thermal resistivity that 1e20 defects per cm³ add at 300 K, in m K/kW", "methods_and_checks": ["Each value is from VASP's force constants in that method, our T-matrix for one defect, and phono3py's Boltzmann equation, with our own sum over the three lowest branches. HSE06 and PBEsol take part of their force constants from r²SCAN, so the three aren't independent. Scattering by free carriers is left out, and for dopants that give them the measured added resistivity is typically four times r²SCAN's. For other impurities r²SCAN's is typically off by a factor of 1.6, either way. Both missed our pass mark of 1.5. Defects nearly always lower the conductivity, so the tally of signs says little here."], "members": [{"member": "a charge of +3", "note": "In r²SCAN the guest has moved 1.4 Å off the site of the C that it replaces, so it isn't a plain substitution, and is more like an interstitial beside a vacancy.", "r²SCAN": 5.38, "HSE06": 5.32, "PBEsol": 5.95}, {"member": "a charge of +1", "note": "In r²SCAN the guest has moved 1.0 Å off the site of the C that it replaces, so it isn't a plain substitution.", "r²SCAN": 4.96, "HSE06": 4.92, "PBEsol": 5.49}], "agreement": {"all methods": {"on_each_member's_sign": {"agree": 2, "disagree": 0}, "on_each_pair's_order": {"agree": 1, "disagree": 0}}, "HSE06 against r²SCAN": {"on_each_member's_sign": {"agree": 2, "disagree": 0}, "on_each_pair's_order": {"agree": 1, "disagree": 0}, "mean_difference": -0.05, "mean_absolute_difference_as_percent_of_the_mean_size": 1.0, "mean_absolute_difference_in_changes_between_members_as_percent_of_their_mean_size": 4.8}, "PBEsol against r²SCAN": {"on_each_member's_sign": {"agree": 2, "disagree": 0}, "on_each_pair's_order": {"agree": 1, "disagree": 0}, "mean_difference": 0.55, "mean_absolute_difference_as_percent_of_the_mean_size": 10.6, "mean_absolute_difference_in_changes_between_members_as_percent_of_their_mean_size": 9.5}}}, {"quantity": "the fall in the conductivity, as a mean over directions, at 300 K with 1e20 defects per cm³, in per cent", "methods_and_checks": ["Each value is from VASP's force constants in that method, our T-matrix for one defect, and phono3py's Boltzmann equation, with our own sum over the three lowest branches. HSE06 and PBEsol take part of their force constants from r²SCAN, so the three aren't independent. Scattering by free carriers is left out, and for dopants that give them the measured added resistivity is typically four times r²SCAN's. For other impurities r²SCAN's is typically off by a factor of 1.6, either way. Both missed our pass mark of 1.5. Defects nearly always lower the conductivity, so the tally of signs says little here."], "members": [{"member": "a charge of +3", "note": "In r²SCAN the guest has moved 1.4 Å off the site of the C that it replaces, so it isn't a plain substitution, and is more like an interstitial beside a vacancy.", "r²SCAN": 72.0, "HSE06": 73.3, "PBEsol": 73.3}, {"member": "a charge of +1", "note": "In r²SCAN the guest has moved 1.0 Å off the site of the C that it replaces, so it isn't a plain substitution.", "r²SCAN": 70.3, "HSE06": 71.8, "PBEsol": 71.7}], "agreement": {"margin": 1.0, "all methods": {"on_each_member's_sign": {"agree": 2, "disagree": 0}, "on_each_pair's_order": {"agree": 1, "disagree": 0}}, "HSE06 against r²SCAN": {"on_each_member's_sign": {"agree": 2, "disagree": 0}, "on_each_pair's_order": {"agree": 1, "disagree": 0}, "mean_difference": 1.4, "mean_absolute_difference_as_percent_of_the_mean_size": 2.0, "mean_absolute_difference_in_changes_between_members_as_percent_of_their_mean_size": 11.8}, "PBEsol against r²SCAN": {"on_each_member's_sign": {"agree": 2, "disagree": 0}, "on_each_pair's_order": {"agree": 1, "disagree": 0}, "mean_difference": 1.35, "mean_absolute_difference_as_percent_of_the_mean_size": 1.9, "mean_absolute_difference_in_changes_between_members_as_percent_of_their_mean_size": 5.9}}}, {"quantity": "the guest's mean stiffness against being moved alone, as a change in per cent from that of the atom that it replaces", "methods_and_checks": ["Each value is from VASP's force constants in that method, our T-matrix for one defect, and phono3py's Boltzmann equation, with our own sum over the three lowest branches. HSE06 and PBEsol take part of their force constants from r²SCAN, so the three aren't independent. Scattering by free carriers is left out, and for dopants that give them the measured added resistivity is typically four times r²SCAN's. For other impurities r²SCAN's is typically off by a factor of 1.6, either way. Both missed our pass mark of 1.5."], "members": [{"member": "a charge of +3", "note": "In r²SCAN the guest has moved 1.4 Å off the site of the C that it replaces, so it isn't a plain substitution, and is more like an interstitial beside a vacancy.", "r²SCAN": 31.0, "HSE06": 31.0, "PBEsol": 32.0}, {"member": "a charge of +1", "note": "In r²SCAN the guest has moved 1.0 Å off the site of the C that it replaces, so it isn't a plain substitution.", "r²SCAN": 11.0, "HSE06": 9.0, "PBEsol": 7.0}], "agreement": {"margin": 2.0, "all methods": {"on_each_member's_sign": {"agree": 2, "disagree": 0}, "on_each_pair's_order": {"agree": 1, "disagree": 0}}, "HSE06 against r²SCAN": {"on_each_member's_sign": {"agree": 2, "disagree": 0}, "on_each_pair's_order": {"agree": 1, "disagree": 0}, "mean_difference": -1.0, "mean_absolute_difference_as_percent_of_the_mean_size": 4.8, "mean_absolute_difference_in_changes_between_members_as_percent_of_their_mean_size": 10.0}, "PBEsol against r²SCAN": {"on_each_member's_sign": {"agree": 2, "disagree": 0}, "on_each_pair's_order": {"agree": 1, "disagree": 0}, "mean_difference": -1.5, "mean_absolute_difference_as_percent_of_the_mean_size": 11.9, "mean_absolute_difference_in_changes_between_members_as_percent_of_their_mean_size": 25.0}}}]}